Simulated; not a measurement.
{"formula": "Cu2HgGeSeS3", "space_group": "Cm", "property": "Seebeck coefficient against doping and temperature", "of": {"carriers": "holes"}, "method": {"name": "Boltzmann equation at a constant relaxation time, on HSE06's bands with spin–orbit coupling, as our own script fitted them to its levels and r²SCAN's", "program": "The DFT code and BoltzTraP2 26.3.1", "known_error": "In our tests on 16 doped crystals with gaps under 1 eV in r²SCAN, it missed 66 measured coefficients by 20 μV/K in the median, and nine in ten by under 70."}, "notes": ["BoltzTraP2 interpolated the bands from 597 k-points that symmetry leaves distinct, and misses further points near the edges by about 1 meV.", "Each mass is that of one parabolic band with as many holes and the same conductivity or Seebeck coefficient.", "The values without an axis are for grains of all orientations side by side. In so low a symmetry the axes are the conductivity's principal ones, which are found anew at each doping and temperature.", "While one sign of carrier conducts, the coefficient depends on how the relaxation time changes with energy, and not on its length. The second set of values has scattering in proportion to the density of states, which in doped crystals missed measurements by more, nearly always falling short, and sometimes had the wrong sign.", "Doping only moves the Fermi level in the static crystal's bands, which is crude at 10²¹ per cm³. Phonon drag and polarons are left out, and whether the crystal can be so doped or so heated isn't calculated.", "The remaining notes are on the crystal's structure and ground state.", "r²SCAN puts Cu's and Ag's filled d levels too high, so such a compound's gap is typically 0.6 to 1.1 eV too narrow, and can close."], "caution": "Some of these results are doubtful; see the notes after them.", "values": {"net_doping_per_cm3": [1e+18, 1e+19, 1e+20, 1e+21], "seebeck_coefficient_microvolt_per_K": {"300 K": [484, 293, 148, 62], "600 K": [636, 440, 258, 115], "900 K": [652, 516, 325, 156]}, "seebeck_coefficient_with_scattering_by_density_of_states_microvolt_per_K": {"300 K": [395, 202, 50, 32], "600 K": [518, 323, 147, 54], "900 K": [-162, 385, 216, 78]}, "seebeck_coefficient_by_axis_microvolt_per_K": {"best conducting": {"300 K": [459, 267, 124, 64], "600 K": [606, 410, 232, 120], "900 K": [636, 492, 302, 161]}, "second": {"300 K": [505, 312, 158, 55], "600 K": [648, 451, 266, 103], "900 K": [665, 524, 332, 143]}, "third": {"300 K": [542, 350, 193, 69], "600 K": [682, 484, 293, 124], "900 K": [659, 543, 348, 165]}}, "conductivity_over_relaxation_time_1e18_per_ohm_m_s": {"300 K": [0.054, 0.52, 4.2, 33], "600 K": [0.039, 0.39, 3.7, 32], "900 K": [0.035, 0.34, 3.3, 29]}, "conductivity_over_relaxation_time_by_axis_1e18_per_ohm_m_s": {"best conducting": {"300 K": [0.091, 0.86, 5.9, 36], "600 K": [0.052, 0.52, 4.6, 35], "900 K": [0.041, 0.39, 3.7, 33]}, "second": {"300 K": [0.049, 0.49, 4.3, 35], "600 K": [0.041, 0.41, 3.9, 33], "900 K": [0.038, 0.36, 3.6, 30]}, "third": {"300 K": [0.022, 0.22, 2.3, 28], "600 K": [0.025, 0.25, 2.5, 27], "900 K": [0.027, 0.25, 2.5, 25]}}, "undoped_seebeck_coefficient_microvolt_per_K": {"600 K": -495, "900 K": -328}, "undoped_seebeck_coefficient_with_scattering_by_density_of_states_microvolt_per_K": {"600 K": -784, "900 K": -514}, "undoped_seebeck_coefficient_by_axis_microvolt_per_K": {"best conducting": {"600 K": -414, "900 K": -300}, "second": {"600 K": -478, "900 K": -309}, "third": {"600 K": -607, "900 K": -379}}, "undoped_conductivity_over_relaxation_time_1e18_per_ohm_m_s": {"600 K": 0.00044, "900 K": 0.018}, "undoped_conductivity_over_relaxation_time_by_axis_1e18_per_ohm_m_s": {"best conducting": {"600 K": 0.00048, "900 K": 0.019}, "second": {"600 K": 0.00043, "900 K": 0.019}, "third": {"600 K": 0.0004, "900 K": 0.017}}, "undoped_carriers_of_each_sign_per_cm3": {"600 K": 2000000000000000.0, "900 K": 9.5e+16}, "fermi_level_below_the_valence_band_top_eV": {"300 K": [-0.08, -0.02, 0.06, 0.22], "600 K": [-0.24, -0.12, 0.01, 0.2], "900 K": [-0.42, -0.25, -0.06, 0.17]}, "conductivity_mass_in_electron_masses": {"300 K": [0.52, 0.54, 0.68, 0.85], "600 K": [0.72, 0.72, 0.77, 0.89], "900 K": [0.84, 0.84, 0.86, 0.97]}, "seebeck_mass_in_electron_masses": {"300 K": [0.93, 0.96, 1.3, 2.1], "600 K": [1.5, 1.5, 1.7, 2.1], "900 K": [1.9, 1.9, 1.9, 2.2]}, "highest_power_factor_over_relaxation_time_1e10_W_per_m_K2_s": {"300 K": 14, "600 K": 42, "900 K": 71}, "doping_at_that_power_factor_per_cm3": {"300 K": 6e+20, "600 K": 9e+20, "900 K": 1e+21}, "seebeck_coefficient_at_that_power_factor_microvolt_per_K": {"300 K": 85, "600 K": 119, "900 K": 156}, "with_a_coefficient_of_at_least_100_microvolt_per_K": {"highest_power_factor_over_relaxation_time_1e10_W_per_m_K2_s": {"300 K": 13}, "doping_at_that_power_factor_per_cm3": {"300 K": 4e+20}, "seebeck_coefficient_at_that_power_factor_microvolt_per_K": {"300 K": 100}}, "gap_of_these_bands_eV": 0.95}, "structure": {"cell": {"a": 7.894, "b": 7.877, "c": 6.596, "beta": 126.21}, "sites": [["Cu", "4b", 0, 0.2351, 0], ["Hg", "2a", 0.4911, 0, 0.4839], ["Ge", "2a", 0.9815, 0, 0.4806], ["Se", "2a", 0.3548, 0, 0.7649], ["S", "2a", 0.8938, 0, 0.7505], ["S", "4b", 0.3546, 0.2751, 0.2156]], "relaxed_in": "r²SCAN", "starting_structure": "a calculated one from the Open Quantum Materials Database"}, "ground_state": {"method": "r²SCAN", "program": "dft", "energy_above_hull_meV_per_atom": 24, "magnetic_order": "none"}, "notes_on_the_results": {"notes": ["The bands are r²SCAN's, corrected by a fit to HSE06's own levels at 54 k-points. Near the edges the fit misses a point that is left out of it by about 10 meV, on average.", "The bands have a gap of 0.95 eV, against a gap of 0.22 eV in r²SCAN with spin–orbit coupling. HSE06 was made self-consistent on a thin k-mesh, which can widen a narrow gap by about 0.05 eV.", "Within 0.3 eV of their top, the valence bands have maxima at Γ (one valley), at Γ (one valley, 0.05 eV lower) and at Γ (one valley, 0.09 eV lower).", "The undoped crystal's own electrons and holes change the coefficient by 10 μV/K or more up to 10¹⁸ per cm³ at 900 K, and the second set's often at heavier doping and lower temperature too. Those values hang on the gap, and on giving electrons and holes the same relaxation time.", "The undoped values hang on the gap, and the coefficient above all on the assumption that electrons and holes have the same relaxation time. At 600 and 900 K they hold only for a perfect crystal, since a real one's defects can outnumber so few carriers. At 600 K the coefficient can be tens of μV/K off, since the sums count no state over 18 kT from the Fermi level. At 300 K the gap is too wide for the sums to give them.", "The highest power factor is sought among the dopings of 10¹⁷ to 10²¹ per cm³ that give the coefficient the carriers' own sign, and leave the Fermi level within 0.5 eV of the gap. At 900 K it is still rising at one of those limits. At 300 K its coefficient is under 100 μV/K in size, so the carriers' own conduction of heat would leave a poor thermoelectric."]}, "run_times": {"this_property": ["r²SCAN+SOC single point with band energies, 9 runs (8 atoms, 120 k-points): from 17 s (bands at 10 k-points) to 63 s (bands at 131 k-points) on 16 vCPUs (AMD EPYC), summing to 5.3 min.", "Gaussian-process model of a hybrid's correction to the bands, 4 runs: 3 to 6 s each on 4 vCPUs (AMD EPYC), summing to 17 s.", "HSE06+SOC single point with band energies, 3 runs (8 atoms, 3×3×3 k-mesh, light settings): from 2.3 min (bands at 13 k-points) to 3.4 min (bands at 18 k-points) on 16 vCPUs (AMD EPYC), summing to 8.6 min.", "BoltzTraP2, band interpolation and Boltzmann transport (8 atoms, 10 bands, 597 irreducible k-points): 42 s on 4 vCPUs (AMD EPYC).", "BoltzTraP2, band interpolation and search for valleys (8 atoms, 10 bands, 597 irreducible k-points): 38 s on 4 vCPUs (AMD EPYC).", "Together these used 3.8 vCPU-hours."]}}